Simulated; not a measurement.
{"material": "amorphous SiO₂/largely crystalline HfO₂ with an oxide layer of Po, at 10.9×10¹⁴ cations/cm²", "family": "thinner and thicker dipole layers between amorphous silica and largely crystalline hafnia", "design": {"dopant": "Po", "codopant": null, "share": 50, "cations": 12}, "added_cations_1e14_per_cm2": {"Po": 10.88}, "method": "Learned potentials made this structure. NEP89 quenched the two films, and PET-MAD relaxed them, and then, with every mass set to 25 u, melted the middle of the stack at 5000 K, held it at 3200 K for 4.5 ps, cooled it to 1400 K in 9 ps and then to 100 K, and relaxed it. r²SCAN at 500 eV (PAW, Γ point, dipole correction) then relaxed it for up to 12 steps, towards 0.12 eV/Å. Atoms tagged 0 stayed where the potentials put them, and those tagged 2 moved as one body. The undoped stacks' and crystalline oxides' values were calculated beforehand in the DFT code, with the same PAW files. A threshold shift is the vacuum step of a blank, which is the same stack with a layer of HfO₂, less this stack's. The blank's layer has as many cations as this one. What HSE06 adds to the blank is taken from a blank with eight. No cell was tested for whether bonds still join the silica to the hafnia.", "check_against_measurements": "At this dose the method failed its check. With La, Al and Y, mean shifts from the blank were 0.37 V off, where predicting no shift gives 0.29, though the three came out in the measured order. From the stack with no layer, which wasn't the check's zero, they were 0.20 V off. The measured values were interpolated or scaled from other doses, and the other elements and quantities are unchecked at this one. No measured shift was compared for Po.", "limits": "There is no silicon channel, gate metal or fixed charge, and the layer was put at the interface by hand. The potentials have no explicit long-range electrostatics. PET-MAD's energies favour large dipoles more than r²SCAN's do, so it probably exaggerates differences between layers. The slab's free faces can set its gap. The melt's height is fixed by an assumed volume for each oxide, which the added thickness mostly repeats.", "note": "This is one small glass. Its step scatters from glass to glass by 0.6 to 1.2 V, depending on the layer, so only the mean of many is a prediction. A state's shares are as the DFT code divides it among the atoms, and another division would give other shares.", "zero_of_the_shifts": "The blank only adds HfO₂ to HfO₂, which should shift nothing, yet its vacuum step lies 0.41 ± 0.05 V from that of the stack with no layer, for an unknown cause. So the zero of these shifts is unsure by about that much, and those from the blank were mostly more negative than the measured ones.", "threshold_shift_of_all_cells_V": {"mean": -0.994, "standard_error": 0.062, "cells": 125, "mean_from_the_stack_with_no_layer": -0.578}, "r2SCAN": {"vacuum_step_hafnia_less_silica_eV": 0.237, "slab_gap_eV": 2.867, "highest_filled_state_shares": {"O": 0.95, "Si": 0.0, "Hf": 0.04, "Po": 0.0}, "lowest_empty_state_shares": {"O": 0.48, "Si": 0.03, "Hf": 0.0, "Po": 0.49}, "threshold_shift_V": -1.335, "largest_force_left_eV_per_angstrom": 0.186, "dopants": {"Po": {"effective_coordination_number": 4.02, "oxygen_bond_angstrom": 2.116, "share_of_its_oxygens_on_Si": 0.41, "share_of_its_oxygens_on_Hf": 0.49}}, "Si_O_Si_bridges": 39, "oxygens_on_one_Si": 18, "O_O_bonds": 0}, "structure_from_the_learned_potentials": {"cell_angstrom": [10.5, 10.5, 32.0], "elements": "O O Si O Si Si Si O O O O Si O O O O O O O Si O Si O Si O Si Si O O Si O Si O O O O O Si O O Si O Si Si O O Si O O O O Si Si O O O Si O Si O O O O O O O O Si O Si Si O O O O O Hf O O Hf Hf Hf O O Hf O O O O O Hf O O Hf Hf Hf Hf O O O O O Hf O Hf O O O Hf O O O O O O O Hf Hf Hf Hf Hf O Hf Hf O O O O O O Hf O O Hf O O O Hf O O Hf O O O O O O Po O O Po Po Po O O Po Po Po O O O O O O O O O O Po O Po O O Po O Po O Po O O", "tags": "101011100100100101101010100100100100001110111010000001001110011101100010112121111111211222211212121111211221211222221111112121111111211112211111111111111111111111111111111111111111", "positions_angstrom": [[3.548, 1.383, 10.285], [4.858, 1.587, 7.884], [4.875, 6.717, 9.758], [4.294, 5.002, 6.962], [10.238, 0.506, 11.424], [6.279, 2.323, 14.047], [8.422, 4.964, 17.257], [9.667, 4.363, 6.367], [8.791, 8.791, 8.51], [7.765, 7.529, 12.28], [9.619, 6.216, 8.03], [8.195, 3.984, 6.988], [3.865, 5.865, 10.697], [8.882, 0.385, 5.415], [7.023, 5.058, 6.631], [3.423, 0.778, 15.41], [2.601, 3.229, 6.151], [6.268, 1.279, 12.752], [7.572, 2.152, 10.575], [2.325, 1.642, 6.252], [9.926, 2.772, 15.932], [7.65, 1.052, 6.261], [1.183, 4.431, 19.929], [9.894, 7.629, 8.766], [5.392, 8.742, 12.9], [5.708, 5.776, 7.219], [1.197, 8.036, 6.491], [9.854, 3.675, 10.739], [0.794, 8.129, 8.088], [0.125, 5.529, 6.936], [5.7, 7.831, 10.573], [8.999, 10.402, 8.516], [2.305, 1.253, 7.855], [9.272, 9.215, 14.955], [0.942, 1.291, 5.509], [7.701, 0.554, 7.813], [5.988, 5.991, 8.807], [3.509, 1.893, 8.761], [9.574, 5.488, 13.259], [5.03, 2.271, 18.499], [2.732, 5.785, 11.891], [0.524, 9.231, 5.638], [6.605, 8.465, 11.782], [1.415, 8.09, 17.35], [0.824, 1.723, 11.436], [8.339, 3.732, 8.584], [0.542, 3.355, 11.783], [3.242, 3.494, 8.771], [4.696, 9.592, 7.327], [5.389, 7.23, 6.558], [7.774, 2.646, 6.208], [4.857, 0.524, 6.626], [4.173, 8.086, 7.235], [7.535, 4.773, 11.067], [3.883, 7.493, 8.729], [3.593, 0.827, 5.642], [8.296, 3.607, 10.234], [7.836, 6.263, 18.037], [1.027, 8.326, 11.074], [1.544, 5.079, 7.596], [6.196, 0.616, 5.728], [2.164, 9.15, 10.244], [5.881, 6.594, 14.987], [10.314, 7.57, 10.318], [0.556, 6.672, 5.87], [9.519, 0.33, 9.983], [1.807, 4.43, 11.628], [10.387, 0.167, 5.995], [2.803, 8.039, 6.374], [2.924, 4.26, 7.366], [7.438, 0.971, 11.687], [10.269, 0.291, 7.606], [5.104, 2.762, 23.321], [8.571, 0.95, 23.802], [6.164, 4.508, 24.761], [8.213, 4.679, 20.07], [1.89, 6.254, 25.738], [5.099, 6.248, 23.326], [5.616, 7.275, 18.406], [1.705, 6.176, 21.959], [6.716, 9.753, 20.184], [9.645, 10.008, 18.824], [10.162, 2.76, 21.075], [8.583, 7.992, 23.767], [9.575, 1.006, 25.516], [3.186, 7.992, 21.907], [0.183, 8.376, 18.343], [6.163, 1.007, 24.768], [8.361, 2.755, 25.862], [3.219, 8.006, 25.699], [7.052, 6.26, 24.143], [3.017, 2.748, 20.261], [0.732, 8.043, 22.522], [1.89, 9.751, 25.741], [4.132, 7.999, 23.801], [7.053, 2.757, 24.143], [1.716, 2.85, 22.006], [8.359, 6.25, 25.858], [3.063, 4.502, 22.126], [7.72, 9.782, 22.119], [0.647, 1.012, 22.472], [8.49, 5.214, 15.636], [9.576, 4.506, 25.503], [2.06, 2.929, 15.464], [3.891, 0.891, 19.978], [3.215, 1.004, 25.689], [0.138, 2.748, 24.799], [5.701, 0.901, 20.813], [7.053, 9.758, 24.146], [8.53, 4.589, 23.802], [2.6, 6.314, 23.87], [8.358, 9.752, 25.868], [0.137, 6.253, 24.802], [0.137, 9.752, 24.811], [6.162, 8.008, 24.77], [0.85, 4.501, 26.575], [4.14, 4.51, 23.838], [4.156, 1.002, 23.834], [3.845, 8.071, 19.787], [9.189, 4.539, 21.876], [6.944, 6.444, 20.012], [10.17, 6.262, 21.248], [9.575, 8.006, 25.511], [9.272, 7.99, 21.815], [3.217, 4.508, 25.687], [4.958, 9.816, 18.982], [3.152, 0.972, 21.961], [2.623, 9.753, 23.866], [5.687, 7.987, 20.768], [0.704, 0.628, 14.692], [1.498, 1.228, 16.774], [5.107, 9.753, 23.32], [0.849, 1.006, 26.585], [9.16, 1.032, 21.825], [7.651, 6.287, 22.054], [9.761, 0.525, 16.952], [2.641, 9.706, 20.152], [1.889, 2.753, 25.736], [0.848, 8.0, 26.583], [7.555, 3.63, 17.671], [1.679, 9.763, 21.967], [0.63, 4.463, 22.672], [0.293, 3.198, 13.37], [2.61, 2.685, 23.877], [3.128, 0.747, 17.897], [8.941, 0.843, 12.383], [6.592, 1.446, 15.381], [10.394, 3.162, 18.847], [0.312, 9.548, 11.946], [2.946, 6.217, 20.197], [4.359, 7.655, 14.382], [9.089, 0.991, 15.107], [0.711, 8.908, 14.628], [10.199, 9.734, 20.936], [0.626, 0.939, 18.814], [6.842, 7.932, 16.931], [3.838, 10.006, 11.126], [3.103, 4.413, 19.067], [5.548, 4.753, 19.818], [2.985, 10.355, 12.85], [1.588, 9.529, 16.46], [3.512, 5.872, 13.298], [7.02, 9.955, 11.182], [4.805, 3.003, 14.106], [7.508, 9.602, 18.075], [7.855, 2.749, 22.196], [10.03, 4.879, 17.568], [5.139, 9.006, 16.037], [7.591, 5.43, 13.101], [1.785, 7.161, 11.915], [2.942, 2.077, 13.889], [2.801, 7.688, 18.01], [1.653, 3.094, 17.809], [0.014, 4.536, 15.035], [8.319, 0.712, 19.926], [6.701, 3.07, 19.541], [8.219, 8.125, 20.05], [4.968, 0.549, 16.902], [0.968, 7.213, 16.005], [7.507, 3.318, 13.728]]}, "structure_after_r2SCAN": {"cell_angstrom": [10.5, 10.5, 32.0], "elements": "O O Si O Si Si Si O O O O Si O O O O O O O Si O Si O Si O Si Si O O Si O Si O O O O O Si O O Si O Si Si O O Si O O O O Si Si O O O Si O Si O O O O O O O O Si O Si Si O O O O O Hf O O Hf Hf Hf O O Hf O O O O O Hf O O Hf Hf Hf Hf O O O O O Hf O Hf O O O Hf O O O O O O O Hf Hf Hf Hf Hf O Hf Hf O O O O O O Hf O O Hf O O O Hf O O Hf O O O O O O Po O O Po Po Po O O Po Po Po O O O O O O O O O O Po O Po O O Po O Po O Po O O", "tags": "101011100100100101101010100100100100001110111010000001001110011101100010112121111111211222211212121111211221211222221111112121111111211112211111111111111111111111111111111111111111", "positions_angstrom": [[3.564, 1.372, 10.277], [4.858, 1.587, 7.884], [4.873, 6.716, 9.766], [4.294, 5.002, 6.962], [10.216, 0.544, 11.418], [6.438, 2.437, 14.014], [8.527, 5.109, 17.185], [9.667, 4.363, 6.367], [8.791, 8.791, 8.51], [7.768, 7.626, 12.254], [9.619, 6.216, 8.03], [8.195, 3.984, 6.988], [3.86, 5.88, 10.719], [8.882, 0.385, 5.415], [7.023, 5.058, 6.631], [3.56, 0.991, 15.352], [2.601, 3.229, 6.151], [6.26, 1.393, 12.724], [7.577, 2.209, 10.558], [2.325, 1.642, 6.252], [10.199, 2.877, 16.012], [7.65, 1.052, 6.261], [1.348, 4.828, 19.762], [9.894, 7.629, 8.766], [5.369, 8.767, 12.894], [5.708, 5.776, 7.219], [1.197, 8.036, 6.491], [9.872, 3.729, 10.725], [0.794, 8.129, 8.088], [0.125, 5.529, 6.936], [5.684, 7.846, 10.572], [8.999, 10.402, 8.516], [2.305, 1.253, 7.855], [9.481, 9.453, 14.726], [0.942, 1.291, 5.509], [7.701, 0.554, 7.813], [5.988, 5.991, 8.807], [3.509, 1.893, 8.761], [9.692, 5.701, 13.22], [5.324, 2.411, 18.462], [2.742, 5.84, 11.942], [0.524, 9.231, 5.638], [6.574, 8.522, 11.772], [1.534, 8.343, 17.304], [0.788, 1.771, 11.48], [8.339, 3.732, 8.584], [0.505, 3.406, 11.835], [3.242, 3.494, 8.771], [4.696, 9.592, 7.327], [5.389, 7.23, 6.558], [7.774, 2.646, 6.208], [4.857, 0.524, 6.626], [4.173, 8.086, 7.235], [7.572, 4.857, 11.035], [3.883, 7.493, 8.729], [3.593, 0.827, 5.642], [8.31, 3.661, 10.23], [7.892, 6.41, 17.912], [1.01, 8.353, 11.067], [1.544, 5.079, 7.596], [6.196, 0.616, 5.728], [2.133, 9.178, 10.214], [5.949, 6.682, 14.988], [10.305, 7.579, 10.319], [0.556, 6.672, 5.87], [9.516, 0.357, 9.97], [1.808, 4.461, 11.745], [10.387, 0.167, 5.995], [2.803, 8.039, 6.374], [2.924, 4.26, 7.366], [7.408, 1.024, 11.657], [10.269, 0.291, 7.606], [5.354, 3.02, 23.238], [8.793, 1.216, 23.72], [6.398, 4.767, 24.695], [8.47, 4.904, 19.981], [2.123, 6.513, 25.672], [5.341, 6.509, 23.249], [5.708, 7.466, 18.353], [1.931, 6.44, 21.918], [6.893, 9.989, 20.175], [9.748, 10.242, 18.72], [10.422, 3.011, 20.964], [8.81, 8.243, 23.685], [9.808, 1.264, 25.449], [3.398, 8.278, 21.832], [0.288, 8.592, 18.282], [6.396, 1.266, 24.702], [8.594, 3.014, 25.796], [3.453, 8.265, 25.633], [7.286, 6.519, 24.076], [3.126, 3.007, 20.153], [0.938, 8.322, 22.474], [2.123, 10.01, 25.675], [4.373, 8.261, 23.753], [7.286, 3.015, 24.077], [1.948, 3.094, 21.989], [8.592, 6.508, 25.792], [3.289, 4.743, 22.032], [7.955, 10.03, 22.035], [0.851, 1.264, 22.442], [8.564, 5.228, 15.536], [9.81, 4.765, 25.436], [2.241, 3.24, 15.278], [4.058, 1.172, 19.946], [3.449, 1.262, 25.622], [0.372, 3.006, 24.733], [5.867, 1.122, 20.776], [7.286, 10.016, 24.08], [8.756, 4.84, 23.724], [2.844, 6.571, 23.795], [8.592, 10.01, 25.802], [0.371, 6.512, 24.736], [0.37, 10.01, 24.745], [6.396, 8.266, 24.703], [1.083, 4.76, 26.509], [4.379, 4.77, 23.773], [4.402, 1.258, 23.789], [4.003, 8.332, 19.734], [9.431, 4.805, 21.808], [7.142, 6.664, 19.971], [10.402, 6.534, 21.204], [9.808, 8.265, 25.445], [9.502, 8.266, 21.737], [3.451, 4.766, 25.621], [5.104, 10.08, 18.888], [3.359, 1.249, 21.904], [2.874, 10.015, 23.803], [5.883, 8.243, 20.683], [0.905, 0.866, 14.66], [1.668, 1.528, 16.69], [5.354, 10.01, 23.246], [1.083, 1.265, 26.518], [9.395, 1.289, 21.756], [7.872, 6.528, 21.956], [9.643, 0.56, 16.84], [2.818, 9.995, 20.088], [2.122, 3.011, 25.67], [1.082, 8.259, 26.517], [7.765, 3.747, 17.671], [1.897, 10.023, 21.931], [0.854, 4.716, 22.601], [0.114, 3.278, 13.392], [2.87, 2.948, 23.82], [3.294, 1.077, 17.835], [8.9, 0.851, 12.351], [6.85, 1.528, 15.294], [10.598, 3.448, 18.774], [0.312, 9.594, 11.922], [3.183, 6.474, 20.154], [4.432, 7.749, 14.47], [9.237, 1.211, 15.039], [0.934, 9.216, 14.589], [10.409, 10.016, 20.84], [0.702, 1.238, 18.58], [6.926, 8.143, 16.912], [3.79, 10.005, 11.088], [3.262, 4.704, 19.034], [5.786, 4.968, 19.796], [2.984, 10.421, 12.783], [1.7, 9.814, 16.467], [3.532, 5.974, 13.333], [6.928, 10.027, 11.15], [4.995, 3.169, 14.172], [7.561, 9.802, 18.048], [8.081, 3.011, 22.083], [10.147, 5.117, 17.428], [5.228, 9.149, 16.003], [7.735, 5.536, 13.056], [1.796, 7.213, 11.91], [3.176, 2.252, 13.852], [2.922, 7.939, 17.971], [1.848, 3.398, 17.696], [0.118, 4.675, 15.028], [8.486, 0.98, 19.847], [6.949, 3.281, 19.585], [8.418, 8.356, 19.95], [5.134, 0.75, 16.983], [1.148, 7.486, 15.931], [7.653, 3.41, 13.604]]}, "run_times": ["melt and quench of 2 cells with the learned potential PET-MAD, 64 runs (180 atoms): 2,282 to 5,614 s each on 4 vCPUs (AMD EPYC, Intel Xeon).", "r²SCAN relaxation, 125 runs (180 atoms): 620 to 2,383 s each on 16 vCPUs (AMD EPYC, Intel Xeon).", "HSE06 single point, 4 runs (180 atoms): 995 to 1,113 s each on 16 vCPUs (AMD EPYC)."]}